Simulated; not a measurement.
{"formula": "PdCu4Al5", "space_group": "P4/mmm", "property": "electric field gradients and quadrupole couplings", "method": {"name": "r²SCAN", "program": "our DFT code", "known_error": "In our tests on 74 crystals, 83 quadrupole couplings of various elements lay typically 10% from the measured ones, and within 25% four times in five, though small ones can be far off."}, "notes": ["The gradients are for atoms at rest. Vzz is the tensor's principal value of largest size. A coupling is the size of eQVzz/h, for the isotope's tabulated quadrupole moment Q (Stone, IAEA, INDC(NDS)-0833, 2021). A site's number counts its element's sites in the structure's order.", "The gradient at Pd is what is left of large parts that cancel. In our repeats of gradients over 0.3 × 10²¹ V/m² that passed our other checks, our DFT code's and VASP's sizes differed by over a quarter at 3 of 36 sites of Pd and 12 of 55 of Pt."], "caution": "Some of these results are doubtful; see the notes after them.", "structure": {"cell": {"a": 3.047, "c": 14.226}, "sites": [["Pd", "1a", 0, 0, 0], ["Cu", "2g", 0, 0, 0.207], ["Cu", "2g", 0, 0, 0.4026], ["Al", "1d", 0.5, 0.5, 0.5], ["Al", "2h", 0.5, 0.5, 0.1051], ["Al", "2h", 0.5, 0.5, 0.3035]], "relaxed_in": "r²SCAN", "starting_structure": "a calculated one from the Alexandria database"}, "values": {"sites": {"Pd": {"Vzz_1e21_V_per_m2": 0.37, "asymmetry": 0.0, "isotope": "105Pd", "quadrupole_coupling_size_MHz": 5.91, "highest_NQR_line_MHz": 1.77}, "Cu1": {"Vzz_1e21_V_per_m2": -1.87, "asymmetry": 0.0, "Vzz_axis": "along c (towards a neighbouring Cu)", "isotope": "63Cu", "quadrupole_coupling_size_MHz": 9.97, "highest_NQR_line_MHz": 4.98}, "Cu2": {"Vzz_1e21_V_per_m2": -2.09, "asymmetry": 0.0, "Vzz_axis": "along c (towards a neighbouring Cu)", "isotope": "63Cu", "quadrupole_coupling_size_MHz": 11.1, "highest_NQR_line_MHz": 5.55}, "Al1": {"Vzz_1e21_V_per_m2": -0.67, "asymmetry": 0.0, "isotope": "27Al", "quadrupole_coupling_size_MHz": 2.39, "highest_NQR_line_MHz": 0.717}, "Al2": {"Vzz_1e21_V_per_m2": -0.18, "asymmetry": 0.0, "isotope": "27Al", "quadrupole_coupling_size_MHz": 0.649, "highest_NQR_line_MHz": 0.195}, "Al3": {"Vzz_1e21_V_per_m2": -0.75, "asymmetry": 0.0, "isotope": "27Al", "quadrupole_coupling_size_MHz": 2.66, "highest_NQR_line_MHz": 0.797}}}, "ground_state": {"method": "r²SCAN", "program": "our DFT code", "energy_above_hull_meV_per_atom": 44, "magnetic_order": "none"}, "notes_on_the_results": {"notes": ["At Cu2, a coarser mesh of k-points changes the gradient by 6%.", "By Löwdin's projections, Cu1's d orbitals hold 9.71 electrons, and dxy + dx²−y² − (dxz + dyz)/2 − dz² is −0.01, with z along the axis of Vzz; Cu2's d orbitals hold 9.71 electrons, and dxy + dx²−y² − (dxz + dyz)/2 − dz² is 0.00, with z along the axis of Vzz. These counts move charge from anions to cations, so they compare only between sites with like neighbours, and to about 0.03 electron. A positive imbalance makes Vzz more positive, but uneven p orbitals, which aren't counted, often outweigh it.", "At Pd, Al1, Al2 and Al3, a coarser mesh of k-points may change the gradient by up to a quarter, or by 0.04 × 10²¹ V/m² where it is small."]}, "run_times": {"this_property": ["Our DFT code, r²SCAN single point with electric field gradients (10 atoms, 2,888 k-points): 17 s on 16 vCPUs (AMD EPYC).", "Our DFT code, r²SCAN single point with electric field gradients (10 atoms, 1,350 k-points): 36 s on 4 vCPUs (AMD EPYC).", "Our DFT code, r²SCAN single point (10 atoms, 676 k-points): 26 s on 4 vCPUs (AMD EPYC).", "Together these used 8.7 vCPU-minutes."]}}